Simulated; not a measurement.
{"formula": "Sr2PdAu2", "space_group": "C2/m", "property": "orbital make-up of the electronic states", "method": {"name": "r²SCAN, with Löwdin's projections of the states", "program": "our DFT code", "known_error": "In our tests on 61 crystals, our DFT code and VASP agreed within 0.05 eV on a centre and 1 point on a share nine times in ten, but another choice of orbitals often changes a share by 10 to 60% of itself, and typically moves a centre by 0.1 eV, or by 0.3 for an early metal's d and 0.7 for a metal's p."}, "notes": ["Our DFT code projects the states on free atoms' orbitals, made orthogonal by Löwdin's method, and our own script averages over energy, so counts and shares are approximate.", "A shell's centre is the mean energy of the middle 80% of its filled states, over all its element's atoms, and its marks are the means around their 10% and 90% points. Its count includes its share of the bonds, so a formally empty shell has one too.", "Energies are from the Fermi level, and states are counted down to −12 eV. A shell may have gaps between its marks, so its centre is a mean and needn't be a level. Weight in a distant band can pull a mark far out, and the centre too.", "Densities of states are of both spins, and are converged to about 5%, except beside narrow peaks and in dips. Those at the Fermi level are averaged over about 0.1 eV, so beside a steep edge they take in its tail.", "The empty d shell of Sr is projected on for the shares, and not for the counts.", "The d shell of Sr is wide enough to take in part of the neighbours' states, so its weight at the Fermi level can be too high.", "These states are calculated without spin–orbit coupling, which would split Au 5d."], "caution": "Some of these results are doubtful; see the notes after them.", "structure": {"cell": {"a": 11.41, "b": 4.427, "c": 11.949, "beta": 118.08}, "sites": [["Sr", "4i", 0.0476, 0, 0.3591], ["Sr", "4i", 0.1968, 0, 0.1134], ["Pd", "4i", 0.2779, 0, 0.6864], ["Au", "4i", 0.3667, 0, 0.4176], ["Au", "4i", 0.4771, 0, 0.1095]], "relaxed_in": "r²SCAN", "starting_structure": "a calculated one from the Alexandria database"}, "values": {"filled_shells": {"Pd 4d": {"electrons_per_atom": 9.7, "centre_eV": -2.4, "lower_mark_eV": -4.5, "upper_mark_eV": -1.7}, "Au 5d": {"electrons_per_atom": 9.8, "centre_eV": -4.53, "lower_mark_eV": -5.3, "upper_mark_eV": -3.2}}, "states_at_the_fermi_level_per_eV_per_atom": 0.34, "mean_states_per_eV_per_atom_in_ranges_from_the_fermi_level": {"−1.5 to 0 eV": 0.35, "−0.3 to 0 eV": 0.37, "0 to 0.3 eV": 0.32, "0 to 1.5 eV": 0.51}, "shares_at_the_fermi_level_percent": {"Sr 4d": 41, "Pd 4d": 9, "Au 5d": 6, "the rest": 44}, "states_at_the_fermi_level_per_eV_per_atom_of_its_element": {"Sr 4d": 0.35, "Pd 4d": 0.16, "Au 5d": 0.048}}, "ground_state": {"method": "r²SCAN", "program": "our DFT code", "energy_above_hull_meV_per_atom": 18, "magnetic_order": "none"}, "notes_on_the_results": {"notes": ["Within 1.5 eV of the Fermi level the density of states, per eV and atom and averaged over about 0.1 eV, is highest (0.72) at +1.45 eV. Within 1.5 eV of the Fermi level it is lowest (0.25) at −0.80 eV.", "The rest of the states lies in shells that aren't named, such as most elements' outer s, or in no orbital, as between the atoms. At the Fermi level it is so large that the named shells are a poor description. Most metals' empty p shells aren't projected on, so their neighbours' counts and shares take in part of that weight."]}, "run_times": {"this_property": ["Our DFT code, r²SCAN single point with density of states, 2 runs (10 atoms, 9×9×9 k-mesh, 16×16×16 k-mesh for the density of states): 2.0 to 2.2 min each on 16 vCPUs (AMD EPYC).", "Of these, the runs added for the analysis of the shells (methods run: r²SCAN) used 33 vCPU-minutes.", "Of these, the runs added for the analysis of the Fermi level (methods run: r²SCAN) used 35 vCPU-minutes.", "A calculation may also rest on runs that weren't added for it."]}}